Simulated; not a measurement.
{"series": "Guests making the same hops into vacancies of amorphous TaN, in which only the guest changes", "guest": "Pt", "host": "amorphous TaN", "what": "One Pt atom on a site of Ta, hopping into a vacancy of that site's element beside it. A real glass needn't diffuse by vacancies, which can close up, above all when it's warm.", "method": "Plane-wave PAW DFT in our DFT code, in neutral cells at the host's own lattice, with a Gaussian smearing of 0.1 eV and no vibrational terms. r²SCAN relaxed the atoms to about 0.025 eV/Å, and ran climbing-image elastic bands to 0.06, at the one k-point (¼, ¼, ¼) and without the program's default test that a top has only one unstable direction. Its energies are single points with a search for lower electronic states, on a shifted 2×2×2 mesh, with a smooth cutoff centred on 570 eV, and are extrapolated to no smearing. PBEsol and RPBE have the same structures, scaled to the host's volume in that functional, with no relaxation or search of their own, so a very low barrier can come out negative. They start from r²SCAN's state, or for a foreign guest from V to Ni afresh, with a moment on it.", "search": "The learned potential PET-MAD-S 1.6 tried 24 random vacancies, each with up to three of its nearest like atoms. 23 stayed open at both ends of a hop with a barrier, and each took its easiest such hop. r²SCAN ran 12 of them for the host's own atom, and these are among those that it confirmed. So they aren't a fair sample of all its sites, and probably favour that atom over a guest. A guest starts from that atom's band. The potential also relaxed three bowed paths for it, and r²SCAN ran the lowest that went another way, if that was about as low. Other neighbours' hops, and the vacancy's way back round the guest, weren't tried.", "definitions": "The substitution energy is that of exchanging a host atom for the guest, with both elements as reservoirs. It and the binding count from any lower state to which the host relaxed once its atom was put back (host_settled_by_eV). A vacancy's formation energy is against its own element too. The binding is positive where the guest makes the vacancy cheaper to form. The barrier is the path's top over its start. The activation over the host's own atom is the guest's barrier, less that atom's on the same hop and less the binding. An element's reference is its crystal, relaxed in each functional: face-centred cubic Pt; body-centred cubic Ta. A rate is (kT/h) exp(−barrier/kT), with that prefactor assumed, for a guest that is already at the start. It ignores the hop back, and so is no rate of diffusion. Neighbours lie within 0.45 Å of the sum of the two covalent radii. Charges and volumes are Bader's, and are null where the program warned of unstable basins at or beside the guest, and for Be, whose charges proved erratic. Moments are Hirshfeld's, and in a host that is otherwise no magnet a small one on the cell alone may be an artefact. atoms_near lists those within 3.6 Å of the guest, by their x, y and z from it in Å. band is at the one k-point, and gives each image's distance of the guest from its start in Å, and its energy in eV. Of the other bands, an unfinished one was usually stopped as too high, so its top is no saddle, and one to no well ends under 0.05 eV below its top. band's_warnings are the program's own codes. estimated_change_at_a_relaxed_volume_eV comes from the pressures and the bulk modulus, and isn't included in any value.", "lab_check": "This sort of host hasn't been checked. In metallic glasses, changes between guests in the main method's mean activation over the host's own atom missed those in measured activation energies of diffusion by 105% of their size.", "known_errors": "Sites differ, and one guest's barriers in one host scatter by a median 60% of their mean. A missed path leaves a barrier too high. Twice as many bowed paths from another seed moved 48 barriers by a mean of 0.000 eV (0.0% of their mean size). Going from the one k-point to the mesh moved 1309 barriers of voids and vacancies by a mean of 0.05 eV (5% of their mean size), and a 3×3×3 mesh then moved 16 voids' barriers by a mean of 0.02 eV (1% of their mean size). VASP's r²SCAN, on the same structures, differed from 23 barriers by a mean of 0.005 eV (0.5% of their mean size). The test of a top's order left 13 voids' barriers unchanged, 12 of them in metallic glasses. Three more, in trial cells of nitrides, gave no comparison, as the repeat found a lower start. No larger cell was tried.", "the_host": {"cells": "3 periodic cells with no surface, chosen from four or five for a low energy and no strong Bragg peak, though so small a cell can be partly ordered or demixed. Learned potentials quenched them from the melt (NEP89, under 1 GPa, at about 600 K/ps; PET-MAD-S 1.6 at about 300 K/ps), with springs to keep hot anions from pairing. The learned PET-MAD-S 1.6 annealed each briefly and kept whichever of 430 or more local disturbances, swaps of unlike atoms among them, lowered it, and r²SCAN relaxed it to about zero stress. Such a glass can still settle further, and a deposited film can be more porous, less pure or crystalline.", "atoms_in_a_cell": {"N": 56, "Ta": 56}, "in_r²SCAN_without_spin": {"density_g_cm3": 13.41, "one_cell's_rough_bulk_modulus_GPa": 250, "states_at_the_Fermi_level_per_eV_and_atom": 0.26, "mean_Bader_charges_e": {"N": -1.7, "Ta": 1.7}}}, "over_the_hops": {"on_Ta_sites": {"substitution_energy_eV": {"count": 4, "mean": {"r²SCAN": 2.75, "PBEsol": 2.97, "RPBE": 2.46}, "r²SCAN's_range": [1.11, 3.55], "r²SCAN's_standard_error": 0.57, "methods'_agreement_beyond_0.05_eV": {"on_each_member's_sign": {"agree": 4, "disagree": 0}, "on_each_pair's_order": {"agree": 5, "disagree": 1}}}, "activation_over_the_host's_own_atom_eV": {"count": 2, "mean": {"r²SCAN": -1.33, "PBEsol": -1.18, "RPBE": -1.19}, "r²SCAN's_range": [-1.82, -0.83], "r²SCAN's_standard_error": 0.5, "methods'_agreement_beyond_0.05_eV": {"on_each_member's_sign": {"agree": 2, "disagree": 0}, "on_each_pair's_order": {"agree": 1, "disagree": 0}}}}}, "hops": [{"hop": 1, "cell": 1, "between_sites_of": "Ta", "substitution_energy_eV": {"r²SCAN": 3.55, "PBEsol": 3.73, "RPBE": 3.27}, "activation_over_the_host's_own_atom_eV": {"r²SCAN": -1.82, "PBEsol": -1.44, "RPBE": -1.66}, "barrier_of_the_host's_own_atom_eV": {"r²SCAN": 1.26, "PBEsol": 1.33, "RPBE": 1.25}, "vacancy's_formation_energy_with_no_guest_eV": {"r²SCAN": 1.42, "PBEsol": 1.67, "RPBE": 1.04}, "in_r²SCAN": {"with_no_vacancy": {"distance_from_the_site_Å": 0.5, "neighbours": {"N": {"count": 3, "shortest_Å": 2.05, "mean_Å": 2.18}, "Ta": {"count": 7, "shortest_Å": 2.5, "mean_Å": 3.01}}, "charge_e": -0.05, "volume_Å³": 17.6, "moment_μB": 0.0}, "at_the_start": {"neighbours": {"N": {"count": 3, "shortest_Å": 2.02, "mean_Å": 2.19}, "Ta": {"count": 6, "shortest_Å": 2.7, "mean_Å": 3.11}}, "charge_e": 0.0, "volume_Å³": 21.1, "moment_μB": 0.0, "atoms_near": "N -1.54 -1.04 -0.81; N 1.80 0.73 0.89; N -1.09 1.26 1.75; N 1.34 -2.25 -0.09; Ta 0.49 2.50 0.89; Ta 2.10 -0.87 -1.63; Ta -0.24 -2.54 -1.40; N 1.89 1.10 -1.99; N -1.49 -1.92 2.20; N 0.78 -1.44 -2.92; Ta 2.90 -1.33 1.08; Ta -2.41 -0.06 2.43; Ta 0.15 -3.11 1.52; Ta 3.22 1.47 -0.42"}, "at_the_top": {"neighbours": {"N": {"count": 3, "shortest_Å": 1.99, "mean_Å": 2.22}, "Ta": {"count": 5, "shortest_Å": 2.76, "mean_Å": 3.07}}, "charge_e": -0.02, "volume_Å³": 22.9, "moment_μB": 0.0}, "moving_most_across_the_top": "the guest", "at_the_end": {"neighbours": {"Ta": {"count": 6, "shortest_Å": 2.61, "mean_Å": 2.96}}, "charge_e": -0.9, "volume_Å³": 25.4, "moment_μB": 0.0}, "jump_Å": 2.2, "neighbours_left_behind": 8, "other_atoms_that_moved_over_1_Å": ["N 1.1"], "band": [[0.0, 0.0], [0.4, 0.26], [1.2, -0.65], [1.4, -0.68], [1.4, -0.93], [1.6, -1.09], [2.2, -1.43], [2.2, -1.76], [2.2, -2.42]], "other_bands'_tops_eV": ["0.34"], "moved_with_spin": false, "rise_in_the_cell's_pressure_from_start_to_top_GPa": 0.03, "estimated_change_at_a_relaxed_volume_eV": {"barrier": 0.0}}}, {"hop": 2, "cell": 2, "between_sites_of": "Ta", "no_binding": "The guest's places with and without the vacancy are 1.5 Å apart, so the difference between two sites might count as binding.", "doubts": ["At the start, the guest lies over 1 Å from its place in the hop of the host's own atom."], "substitution_energy_eV": {"PBEsol": 3.78, "RPBE": 3.2}, "barrier_of_the_host's_own_atom_eV": {"r²SCAN": 1.63, "RPBE": 1.68}, "vacancy's_formation_energy_with_no_guest_eV": {"r²SCAN": 2.39, "PBEsol": 2.97, "RPBE": 1.88}, "in_r²SCAN": {"with_no_vacancy": {"distance_from_the_site_Å": 0.8, "neighbours": {"N": {"count": 3, "shortest_Å": 1.99, "mean_Å": 2.04}, "Ta": {"count": 7, "shortest_Å": 2.69, "mean_Å": 3.02}}, "charge_e": 0.14, "volume_Å³": 17.1, "moment_μB": 0.0}, "at_the_start": {"neighbours": {"N": {"count": 3, "shortest_Å": 2.05, "mean_Å": 2.2}, "Ta": {"count": 5, "shortest_Å": 2.65, "mean_Å": 2.96}}, "charge_e": 0.01, "volume_Å³": 20.3, "moment_μB": 0.0, "atoms_near": "N -0.17 1.84 -0.90; N 0.55 -1.95 0.48; N -2.21 0.59 0.93; Ta 1.69 -1.67 -1.19; Ta 1.79 1.33 -1.68; N 1.10 0.66 2.58; N -0.06 -2.15 -2.15; N 2.76 1.33 0.33; Ta 2.58 -0.50 1.65; Ta -1.57 2.48 1.02; Ta -1.01 -2.96 -0.35; N -1.80 -2.50 1.59"}, "at_the_top": {"neighbours": {"N": {"count": 2, "shortest_Å": 2.01, "mean_Å": 2.12}, "Ta": {"count": 6, "shortest_Å": 2.71, "mean_Å": 3.12}}, "charge_e": 0.01, "volume_Å³": 20.8, "moment_μB": 0.0, "atoms_near": "N 0.25 1.98 -0.27; N 0.19 -1.83 -1.23; N -1.88 0.66 1.57; Ta 2.12 -1.65 -0.36; Ta 2.19 1.45 -1.00; N 1.19 -2.22 1.26; N -0.51 0.26 -2.89; Ta -0.63 -2.87 0.46; N -3.05 -0.01 -0.94; Ta -1.21 2.53 1.71; Ta -0.12 2.49 -2.40; Ta 1.42 -0.47 -3.16; Ta -1.12 -1.75 -2.84; N 3.08 1.38 1.04; N -1.38 -2.35 2.33"}, "moving_most_across_the_top": "the guest", "at_the_end": {"neighbours": {"N": {"count": 2, "shortest_Å": 1.99, "mean_Å": 2.05}, "Ta": {"count": 6, "shortest_Å": 2.68, "mean_Å": 2.98}}, "charge_e": -0.1, "volume_Å³": 20.8, "moment_μB": 0.0}, "jump_Å": 1.27, "neighbours_left_behind": 4, "other_atoms_that_moved_over_1_Å": [], "band": [[0.0, 0.0], [0.1, 0.02], [0.2, 0.2], [0.3, 0.55], [0.5, 0.92], [0.7, 1.37], [0.8, 1.47], [0.9, 1.46], [1.0, 1.4], [1.2, 1.31], [1.3, 1.29]], "other_bands'_tops_eV": ["1.47"], "moved_with_spin": false, "rise_in_the_cell's_pressure_from_start_to_top_GPa": 0.63, "estimated_change_at_a_relaxed_volume_eV": {"barrier": 0.0}}, "notes_on_the_results": {"doubts": ["At the end, a host atom lies over 1 Å from its place in the hop of the host's own atom."]}}, {"hop": 3, "cell": 2, "between_sites_of": "Ta", "doubts": ["Some of these results are doubtful; see the notes after them."], "substitution_energy_eV": {"r²SCAN": 2.83, "PBEsol": 2.89, "RPBE": 2.41}, "activation_over_the_host's_own_atom_eV": {"r²SCAN": -0.83, "PBEsol": -0.91, "RPBE": -0.71}, "barrier_of_the_host's_own_atom_eV": {"r²SCAN": 1.21, "PBEsol": 1.28, "RPBE": 1.1}, "vacancy's_formation_energy_with_no_guest_eV": {"r²SCAN": 2.35, "PBEsol": 2.76, "RPBE": 1.87}, "in_r²SCAN": {"with_no_vacancy": {"distance_from_the_site_Å": 0.9, "neighbours": {"N": {"count": 3, "shortest_Å": 2.07, "mean_Å": 2.2}, "Ta": {"count": 6, "shortest_Å": 2.71, "mean_Å": 2.9}}, "charge_e": -0.2, "volume_Å³": 18.8, "moment_μB": 0.0}, "at_the_start": {"neighbours": {"N": {"count": 2, "shortest_Å": 1.91, "mean_Å": 2.06}, "Ta": {"count": 7, "shortest_Å": 2.66, "mean_Å": 3.04}}, "charge_e": 0.01, "volume_Å³": 18.1, "moment_μB": 0.0}, "at_the_top": {"neighbours": {"N": {"count": 3, "shortest_Å": 1.96, "mean_Å": 2.24}, "Ta": {"count": 7, "shortest_Å": 2.7, "mean_Å": 3.08}}, "charge_e": 0.01, "volume_Å³": 18.5, "moment_μB": 0.0}, "moving_most_across_the_top": "N, 2.0 Å from the guest", "at_the_end": {"neighbours": {"N": {"count": 3, "shortest_Å": 2.07, "mean_Å": 2.12}, "Ta": {"count": 5, "shortest_Å": 2.61, "mean_Å": 2.91}}, "charge_e": -0.05, "volume_Å³": 19.6, "moment_μB": 0.0}, "jump_Å": 2.39, "neighbours_left_behind": 7, "other_atoms_that_moved_over_1_Å": [], "band": [[0.0, 0.0], [0.2, 0.09], [0.6, -0.19], [0.9, -0.67], [1.8, -1.83], [1.8, -1.87], [1.8, -1.27], [1.7, -1.08], [2.0, -0.87], [2.4, -1.42]], "band's_warnings": ["neb_end_point"], "other_bands'_tops_eV": ["0.09"], "moved_with_spin": false, "rise_in_the_cell's_pressure_from_start_to_top_GPa": -0.39, "estimated_change_at_a_relaxed_volume_eV": {"barrier": 0.02}}, "notes_on_the_results": {"doubts": ["Between its ends the band dips 0.5 eV below both, so the barrier isn't that of leaving the lowest state on the way."]}}, {"hop": 4, "cell": 3, "between_sites_of": "Ta", "no_binding": "The guest's places with and without the vacancy are 1.5 Å apart, so the difference between two sites might count as binding.", "doubts": ["At the start, the guest lies over 1 Å from its place in the hop of the host's own atom.", "Some of these results are doubtful; see the notes after them."], "substitution_energy_eV": {"r²SCAN": 1.11, "PBEsol": 1.49, "RPBE": 0.98}, "barrier_of_the_host's_own_atom_eV": {"r²SCAN": 2.21, "PBEsol": 2.28, "RPBE": 2.02}, "vacancy's_formation_energy_with_no_guest_eV": {"PBEsol": 2.16, "RPBE": 1.32}, "in_r²SCAN": {"with_no_vacancy": {"distance_from_the_site_Å": 0.2, "neighbours": {"N": {"count": 2, "shortest_Å": 2.19, "mean_Å": 2.28}, "Ta": {"count": 10, "shortest_Å": 2.7, "mean_Å": 3.06}}, "charge_e": -0.79, "volume_Å³": 19.6, "moment_μB": 0.0}, "at_the_start": {"neighbours": {"N": {"count": 2, "shortest_Å": 2.22, "mean_Å": 2.29}, "Ta": {"count": 7, "shortest_Å": 2.57, "mean_Å": 2.86}}, "charge_e": -0.89, "volume_Å³": 22.8, "moment_μB": 0.0}, "at_the_top": {"neighbours": {"N": {"count": 2, "shortest_Å": 2.06, "mean_Å": 2.17}, "Ta": {"count": 6, "shortest_Å": 2.61, "mean_Å": 3.02}}, "charge_e": -0.29, "volume_Å³": 21.1, "moment_μB": 0.0, "atoms_near": "N -1.60 -0.90 -0.94; N 1.87 1.31 0.05; Ta 2.46 -0.76 -0.44; Ta -0.56 -0.32 2.69; N -0.04 1.64 2.35; N -0.46 2.19 -1.83; N 1.23 -1.64 -2.04; Ta -1.54 0.59 -2.38; Ta 1.89 0.89 2.04; N -2.15 2.09 0.28; N 2.61 -1.03 1.63; N -2.31 -1.20 2.16; Ta -3.01 -1.63 0.27; Ta 1.56 0.19 -3.11; Ta -1.22 -2.34 -2.37; Ta 1.12 3.23 -0.98"}, "moving_most_across_the_top": "the guest", "at_the_end": {"neighbours": {"N": {"count": 2, "shortest_Å": 2.06, "mean_Å": 2.13}, "Ta": {"count": 6, "shortest_Å": 2.59, "mean_Å": 3.02}}, "charge_e": -0.25, "volume_Å³": 20.8, "moment_μB": 0.0}, "jump_Å": 1.19, "neighbours_left_behind": 4, "other_atoms_that_moved_over_1_Å": ["N 1.1"], "band": [[0.0, 0.0], [0.1, 0.08], [0.1, 0.37], [0.2, 0.65], [0.3, 0.54], [0.4, 0.5], [0.6, 0.5], [0.8, 0.58], [0.9, 0.89], [1.1, 1.13], [1.2, 1.13]], "moved_with_spin": false, "rise_in_the_cell's_pressure_from_start_to_top_GPa": -0.7, "estimated_change_at_a_relaxed_volume_eV": {"barrier": 0.01}}, "notes_on_the_results": {"doubts": ["The end lies under 0.05 eV below the top, on the band or in the single points, so the guest may fall straight back."]}}], "run_times": ["r²SCAN relaxations and elastic bands in our DFT code, for a hop into a vacancy, 7 runs (111 atoms): 43 to 116 s each on one H200.", "searches for lower electronic states, and single points in r²SCAN, PBEsol and RPBE, in our DFT code, 12 runs (111 to 112 atoms): 44 to 132 s each on one H200.", "a search for paths on the learned potential PET-MAD-S 1.6, 4 runs (111 atoms): 107 to 1,197 s each on 4 vCPUs (AMD EPYC).", "r²SCAN relaxations in our DFT code, of a guest on the host's site, 4 runs (112 atoms): 454 to 710 s each on 8 vCPUs (AMD EPYC).", "searches for lower electronic states, and single points in r²SCAN, PBEsol and RPBE, in our DFT code, 3 runs (111 to 112 atoms): 45 to 158 s each on one H100.", "r²SCAN relaxations and elastic bands in our DFT code, for a hop into a vacancy (111 atoms): 1,664 s on 16 vCPUs (AMD EPYC).", "r²SCAN relaxation of an element's crystal in our DFT code, 2 runs (1 atoms): 10 to 21 s each on 8 vCPUs (AMD EPYC).", "PBEsol relaxation of an element's crystal in our DFT code, 2 runs (1 atoms): 7 to 16 s each on 8 vCPUs (AMD EPYC).", "RPBE relaxation of an element's crystal in our DFT code, 2 runs (1 atoms): 7 to 20 s each on 8 vCPUs (AMD EPYC)."]}